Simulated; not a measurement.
{"formula": "Na2CuSiS4", "space_group": "I-4", "property": "magnetic ground state among collinear orders", "method": {"name": "r²SCAN", "program": "dft", "known_error": "On insulators without a U in our tests, it told rightly whether a magnet has a net moment or is an antiferromagnet in 124 of 135, missed measured ordered moments by 0.4 μB on average, and gave an order to 9 of 22 that really have none. Its competing phases and elements may have used any of our builds. Put on one zero, their energies agreed within 0.13 meV per atom in nine of ten, but about one magnetic run in fifty ended in another state."}, "notes": ["The moments are spins alone, and a site's is that within a sphere whose radius is about 0.4 of its atom's shortest bond."], "caution": "Some of these results are doubtful; see the notes after them.", "values": {"magnetic_order": "ferromagnetic", "kind_of_order_is_decided_in_this_method": true, "net_moment_μB_per_formula_unit": 1.0, "magnetisation_T": 0.071, "site_moments_μB": {"Cu": 0.42, "S": 0.08}, "list_of_orders": [{"order": "parallel spins", "energy_meV_per_magnetic_atom": 0}, {"order": "spins opposed in half of the Cu–Cu pairs at 6.01 Å and all at 6.55 Å", "energy_meV_per_magnetic_atom": 4.5}, {"order": "spins opposed in half of the Cu–Cu pairs at 6.01 Å and 3/4 at 6.55 Å", "energy_meV_per_magnetic_atom": 4.7}, {"order": "spins opposed in half of the Cu–Cu pairs at 6.01 Å and half at 6.55 Å", "energy_meV_per_magnetic_atom": 4.7}, {"order": "spins opposed in all of the Cu–Cu pairs at 6.01 Å and none at 6.55 Å", "energy_meV_per_magnetic_atom": 10.1}]}, "structure": {"cell": {"a": 6.546, "c": 7.656}, "sites": [["Na", "2a", 0, 0, 0], ["Na", "2c", 0, 0.5, 0.25], ["Cu", "2b", 0, 0, 0.5], ["Si", "2d", 0, 0.5, 0.75], ["S", "8g", 0.169, 0.2791, 0.6048]], "relaxed_in": "r²SCAN", "starting_structure": "a calculated one from the Open Quantum Materials Database"}, "ground_state": {"method": "r²SCAN", "program": "dft", "energy_above_hull_meV_per_atom": 42}, "notes_on_the_results": {"notes": ["By their coarse meshes of k-points, the list's energies can be several meV off.", "This is the lowest state found from six collinear starts. The list's distances and energies, per Cu, are from rougher runs with fewer k-points, on the structure relaxed from parallel spins. With the full k-points, and relaxed only where that promised a gain, the best other state lies 4.5 meV per Cu higher. The list leaves out the state without moments, which lies at +157.", "Without a U, the gap in r²SCAN of a compound with moments on an open d shell can be several times too narrow."]}}